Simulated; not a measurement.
{"formula": "BaLa2Si6", "space_group": "P6/mmm", "property": "orbital make-up of the electronic states", "method": {"name": "r²SCAN, with Löwdin's projections of the states", "program": "our DFT code", "known_error": "In our tests on 61 crystals, our DFT code and VASP agreed within 0.05 eV on a centre and 1 point on a share nine times in ten, but another choice of orbitals often changes a share by 10 to 60% of itself, and typically moves a centre by 0.1 eV, or by 0.3 for an early metal's d and 0.7 for a metal's p."}, "notes": ["Our DFT code projects the states on free atoms' orbitals, made orthogonal by Löwdin's method, and our own script averages over energy, so counts and shares are approximate.", "A shell's centre is the mean energy of the middle 80% of its filled states, over all its element's atoms, and its marks are the means around their 10% and 90% points. Its count includes its share of the bonds, so a formally empty shell has one too.", "Energies are from the Fermi level, and states are counted down to −12 eV, or −17 for Ba 5p, La 5d and Si 3p. A shell may have gaps between its marks, so its centre is a mean and needn't be a level. Weight in a distant band can pull a mark far out, and the centre too.", "Densities of states are of both spins, and are converged to about 5%, except beside narrow peaks and in dips. Those at the Fermi level are averaged over about 0.1 eV, so beside a steep edge they take in its tail.", "The rest of the states lies in shells that aren't named, such as most elements' outer s, or in no orbital, as between the atoms. Most metals' empty p shells aren't projected on, so their neighbours' counts and shares take in part of that weight.", "The empty d shell of Ba is projected on for the shares, and not for the counts.", "The d shells of Ba and La are wide enough to take in part of the neighbours' states, so their weight in the filled states and at the Fermi level can be too high.", "The f shell of La is empty in the free atom, so its count is mixed in from other states, and its weight in the filled states and at the Fermi level depends much on the projection.", "These states are calculated without spin–orbit coupling, which would split Ba 5p."], "values": {"filled_shells": {"Ba 5p": {"electrons_per_atom": 5.9, "centre_eV": -13.36, "lower_mark_eV": -13.7, "upper_mark_eV": -11.0}, "La 5d": {"electrons_per_atom": 2.3, "centre_eV": -2.41, "lower_mark_eV": -8.2, "upper_mark_eV": -0.5}, "La 4f": {"electrons_per_atom": 0.2, "centre_eV": -1.24, "lower_mark_eV": -5.3, "upper_mark_eV": -0.1}, "Si 3p": {"electrons_per_atom": 2.9, "centre_eV": -3.79, "lower_mark_eV": -8.4, "upper_mark_eV": -1.1}}, "states_at_the_fermi_level_per_eV_per_atom": 0.58, "mean_states_per_eV_per_atom_in_ranges_from_the_fermi_level": {"−1.5 to 0 eV": 0.43, "−0.3 to 0 eV": 0.49, "0 to 0.3 eV": 0.65, "0 to 1.5 eV": 0.55}, "shares_at_the_fermi_level_percent": {"Si 3p": 40, "La 5d": 22, "Ba 5d": 8, "La 4f": 8, "the rest": 21}, "states_at_the_fermi_level_per_eV_per_atom_of_its_element": {"Ba 5d": 0.44, "La 5d": 0.58, "La 4f": 0.22, "Si 3p": 0.35}}, "structure": {"cell": {"a": 7.179, "c": 4.6}, "sites": [["Ba", "1a", 0, 0, 0], ["La", "2c", "1/3", "2/3", 0], ["Si", "6k", 0.3377, 0, 0.5]], "relaxed_in": "r²SCAN", "starting_structure": "a calculated one from the Alexandria database"}, "ground_state": {"method": "r²SCAN", "program": "our DFT code", "energy_above_hull_meV_per_atom": 76, "magnetic_order": "none"}, "notes_on_the_results": {"notes": ["Within 1.5 eV of the Fermi level the density of states, per eV and atom and averaged over about 0.1 eV, is highest (0.68) at +0.10 eV. Within 1.5 eV of the Fermi level it is lowest (0.32) at −1.05 eV."]}, "run_times": {"this_property": ["Our DFT code, r²SCAN single point with density of states, 2 runs (9 atoms, 288 k-points, 1,694-point k-mesh for the density of states): 11 to 13 s each on 16 vCPUs (AMD EPYC).", "Of these, the runs added for the analysis of the shells (methods run: r²SCAN) used 2.9 vCPU-minutes.", "Of these, the runs added for the analysis of the Fermi level (methods run: r²SCAN) used 3.5 vCPU-minutes.", "A calculation may also rest on runs that weren't added for it."]}}